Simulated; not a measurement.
{"series": "Ions by the loss of NEt2 from Se(NEt2)X, in the gas", "what_changes": "the ligand X", "about": "These values are gathered from the members' own records, and the series may have further members that aren't given here. A pair of members is compared in the methods that have both. The methods disagree on it if two put it in opposite orders, each by more than any stated margin, and it's otherwise too close to tell if one is within that margin. Signs are counted likewise. A percentage is null where the mean size is within the margin. Agreement between methods doesn't show that they're right.", "quantities": [{"quantity": "the threshold at 0 K of dissociative attachment, with the electron on what is lost, in eV", "methods_and_checks": ["A threshold is the least energy that an electron has to bring for the parts at rest, with no barrier or resonance calculated, and a negative one means that the step gives out energy. Single points in PySCF, in a triple-zeta basis with diffuse functions (quadruple zeta for CCSD(T)), on ωB97X-D3(BJ) structures, with a shared spin–orbit shift and, unless the value is vertical, zero-point energy. A member may never have been made. Each ion has the lowest form that any start reached. Other isomers weren't searched for, and may lie lower. Thresholds of attachment aren't checked against measurements."], "members": [{"member": "e⁻ + SeH(NEt2) → SeH + NEt2⁻ (X = H)", "ωB97M-V": 1.29, "PBE0-D3(BJ)": 1.35, "r²SCAN-D4": 1.19, "B2GP-PLYP-D3(BJ)": 1.31, "CCSD(T)": 1.3}, {"member": "e⁻ + SeMe(NEt2) → SeMe + NEt2⁻ (X = Me)", "ωB97M-V": 1.29, "PBE0-D3(BJ)": 1.34, "r²SCAN-D4": 1.18, "B2GP-PLYP-D3(BJ)": 1.32, "CCSD(T)": 1.33}, {"member": "e⁻ + SeCl(NEt2) → SeCl + NEt2⁻ (X = Cl)", "ωB97M-V": 1.61, "PBE0-D3(BJ)": 1.68, "r²SCAN-D4": 1.57, "B2GP-PLYP-D3(BJ)": 1.69, "CCSD(T)": 1.65}, {"member": "e⁻ + Se(NH2)(NEt2) → Se(NH2) + NEt2⁻ (X = NH2, amido)", "ωB97M-V": 1.22, "PBE0-D3(BJ)": 1.25, "r²SCAN-D4": 1.09, "B2GP-PLYP-D3(BJ)": 1.25, "CCSD(T)": 1.28}, {"member": "e⁻ + Se(NEt2)(OH) → Se(OH) + NEt2⁻ (X = OH, hydroxo)", "ωB97M-V": 1.52, "PBE0-D3(BJ)": 1.57, "r²SCAN-D4": 1.44, "B2GP-PLYP-D3(BJ)": 1.57, "CCSD(T)": 1.57}], "agreement": {"margin": 0.05, "all methods": {"on_each_member's_sign": {"agree": 5, "disagree": 0}, "on_each_pair's_order": {"agree": 7, "disagree": 0, "too_close_to_tell": 3}}, "PBE0-D3(BJ) against ωB97M-V": {"on_each_member's_sign": {"agree": 5, "disagree": 0}, "on_each_pair's_order": {"agree": 9, "disagree": 0, "too_close_to_tell": 1}, "mean_difference": 0.052, "mean_absolute_difference_as_percent_of_the_mean_size": 3.8, "mean_absolute_difference_in_changes_between_members_as_percent_of_their_mean_size": 8.9}, "r²SCAN-D4 against ωB97M-V": {"on_each_member's_sign": {"agree": 5, "disagree": 0}, "on_each_pair's_order": {"agree": 9, "disagree": 0, "too_close_to_tell": 1}, "mean_difference": -0.092, "mean_absolute_difference_as_percent_of_the_mean_size": 6.6, "mean_absolute_difference_in_changes_between_members_as_percent_of_their_mean_size": 20.8}, "B2GP-PLYP-D3(BJ) against ωB97M-V": {"on_each_member's_sign": {"agree": 5, "disagree": 0}, "on_each_pair's_order": {"agree": 9, "disagree": 0, "too_close_to_tell": 1}, "mean_difference": 0.042, "mean_absolute_difference_as_percent_of_the_mean_size": 3.0, "mean_absolute_difference_in_changes_between_members_as_percent_of_their_mean_size": 13.9}, "CCSD(T) against ωB97M-V": {"on_each_member's_sign": {"agree": 5, "disagree": 0}, "on_each_pair's_order": {"agree": 7, "disagree": 0, "too_close_to_tell": 3}, "mean_difference": 0.04, "mean_absolute_difference_as_percent_of_the_mean_size": 2.9, "mean_absolute_difference_in_changes_between_members_as_percent_of_their_mean_size": 10.9}}}, {"quantity": "the threshold at 0 K of dissociative ionisation, in eV", "methods_and_checks": ["A threshold is the least energy that an electron has to bring for the parts at rest, with no barrier or resonance calculated, and a negative one means that the step gives out energy. Single points in PySCF, in a triple-zeta basis with diffuse functions (quadruple zeta for CCSD(T)), on ωB97X-D3(BJ) structures, with a shared spin–orbit shift and, unless the value is vertical, zero-point energy. A member may never have been made. Each ion has the lowest form that any start reached. Other isomers weren't searched for, and may lie lower. The check that follows covers only the members that are marked as within it. On 16 measured thresholds of dissociative ionisation (of halomethanes, three hydrides and three carbonyls), ωB97M-V is off by a mean of 0.25 eV (2.1%), which passes the limit of 3% that was set beforehand, as do its trends."], "members": [{"member": "e⁻ + SeH(NEt2) → SeH⁺ + NEt2 + 2 e⁻ (X = H)", "ωB97M-V": 11.72, "PBE0-D3(BJ)": 11.71, "r²SCAN-D4": 11.61, "B2GP-PLYP-D3(BJ)": 11.71, "CCSD(T)": 11.78}, {"member": "e⁻ + SeMe(NEt2) → SeMe⁺ + NEt2 + 2 e⁻ (X = Me)", "ωB97M-V": 10.8, "PBE0-D3(BJ)": 10.72, "r²SCAN-D4": 10.59, "B2GP-PLYP-D3(BJ)": 10.8, "CCSD(T)": 10.92}, {"member": "e⁻ + SeCl(NEt2) → SeCl⁺ + NEt2 + 2 e⁻ (X = Cl)", "ωB97M-V": 11.6, "PBE0-D3(BJ)": 11.54, "r²SCAN-D4": 11.41, "B2GP-PLYP-D3(BJ)": 11.63, "CCSD(T)": 11.72}, {"member": "e⁻ + Se(NH2)(NEt2) → Se(NH2)⁺ + NEt2 + 2 e⁻ (X = NH2, amido)", "note": "In ωB97M-V, Se(NH2)⁺ is a mixture of spins (⟨S²⟩ is 0.27, against 0.00 for a pure singlet), and no energy is corrected for that.", "ωB97M-V": 10.42, "PBE0-D3(BJ)": 10.42, "r²SCAN-D4": 10.29, "B2GP-PLYP-D3(BJ)": 10.48, "CCSD(T)": 10.49}, {"member": "e⁻ + Se(NEt2)(OH) → Se(OH)⁺ + NEt2 + 2 e⁻ (X = OH, hydroxo)", "ωB97M-V": 11.31, "PBE0-D3(BJ)": 11.25, "r²SCAN-D4": 11.12, "B2GP-PLYP-D3(BJ)": 11.32, "CCSD(T)": 11.44}], "agreement": {"margin": 0.05, "all methods": {"on_each_member's_sign": {"agree": 5, "disagree": 0}, "on_each_pair's_order": {"agree": 10, "disagree": 0}}, "PBE0-D3(BJ) against ωB97M-V": {"on_each_member's_sign": {"agree": 5, "disagree": 0}, "on_each_pair's_order": {"agree": 10, "disagree": 0}, "mean_difference": -0.042, "mean_absolute_difference_as_percent_of_the_mean_size": 0.4, "mean_absolute_difference_in_changes_between_members_as_percent_of_their_mean_size": 6.2}, "r²SCAN-D4 against ωB97M-V": {"on_each_member's_sign": {"agree": 5, "disagree": 0}, "on_each_pair's_order": {"agree": 10, "disagree": 0}, "mean_difference": -0.166, "mean_absolute_difference_as_percent_of_the_mean_size": 1.5, "mean_absolute_difference_in_changes_between_members_as_percent_of_their_mean_size": 7.6}, "B2GP-PLYP-D3(BJ) against ωB97M-V": {"on_each_member's_sign": {"agree": 5, "disagree": 0}, "on_each_pair's_order": {"agree": 10, "disagree": 0}, "mean_difference": 0.018, "mean_absolute_difference_as_percent_of_the_mean_size": 0.2, "mean_absolute_difference_in_changes_between_members_as_percent_of_their_mean_size": 5.0}, "CCSD(T) against ωB97M-V": {"on_each_member's_sign": {"agree": 5, "disagree": 0}, "on_each_pair's_order": {"agree": 10, "disagree": 0}, "mean_difference": 0.1, "mean_absolute_difference_as_percent_of_the_mean_size": 0.9, "mean_absolute_difference_in_changes_between_members_as_percent_of_their_mean_size": 5.6}}}, {"quantity": "the threshold at 0 K of dissociative attachment, with the electron on what remains, in eV", "methods_and_checks": ["A threshold is the least energy that an electron has to bring for the parts at rest, with no barrier or resonance calculated, and a negative one means that the step gives out energy. Single points in PySCF, in a triple-zeta basis with diffuse functions (quadruple zeta for CCSD(T)), on ωB97X-D3(BJ) structures, with a shared spin–orbit shift and, unless the value is vertical, zero-point energy. A member may never have been made. Each ion has the lowest form that any start reached. Other isomers weren't searched for, and may lie lower. Thresholds of attachment aren't checked against measurements."], "members": [{"member": "e⁻ + SeH(NEt2) → SeH⁻ + NEt2 (X = H)", "ωB97M-V": -0.13, "PBE0-D3(BJ)": -0.16, "r²SCAN-D4": -0.33, "B2GP-PLYP-D3(BJ)": -0.08, "CCSD(T)": -0.09}, {"member": "e⁻ + SeMe(NEt2) → SeMe⁻ + NEt2 (X = Me)", "ωB97M-V": 0.3, "PBE0-D3(BJ)": 0.28, "r²SCAN-D4": 0.12, "B2GP-PLYP-D3(BJ)": 0.34, "CCSD(T)": 0.34}, {"member": "e⁻ + SeCl(NEt2) → SeCl⁻ + NEt2 (X = Cl)", "ωB97M-V": -0.12, "PBE0-D3(BJ)": -0.08, "r²SCAN-D4": -0.17, "B2GP-PLYP-D3(BJ)": -0.02, "CCSD(T)": -0.05}, {"member": "e⁻ + Se(NH2)(NEt2) → Se(NH2)⁻ + NEt2 (X = NH2, amido)", "ωB97M-V": 0.57, "PBE0-D3(BJ)": 0.57, "r²SCAN-D4": 0.41, "B2GP-PLYP-D3(BJ)": 0.62, "CCSD(T)": 0.6}, {"member": "e⁻ + Se(NEt2)(OH) → Se(OH)⁻ + NEt2 (X = OH, hydroxo)", "ωB97M-V": 0.47, "PBE0-D3(BJ)": 0.48, "r²SCAN-D4": 0.36, "B2GP-PLYP-D3(BJ)": 0.54, "CCSD(T)": 0.53}], "agreement": {"margin": 0.05, "all methods": {"on_each_member's_sign": {"agree": 4, "disagree": 0, "too_close_to_tell": 1}, "on_each_pair's_order": {"agree": 8, "disagree": 0, "too_close_to_tell": 2}}, "PBE0-D3(BJ) against ωB97M-V": {"on_each_member's_sign": {"agree": 5, "disagree": 0}, "on_each_pair's_order": {"agree": 9, "disagree": 0, "too_close_to_tell": 1}, "mean_difference": 0.0, "mean_absolute_difference_as_percent_of_the_mean_size": 6.3, "mean_absolute_difference_in_changes_between_members_as_percent_of_their_mean_size": 8.5}, "r²SCAN-D4 against ωB97M-V": {"on_each_member's_sign": {"agree": 5, "disagree": 0}, "on_each_pair's_order": {"agree": 8, "disagree": 0, "too_close_to_tell": 2}, "mean_difference": -0.14, "mean_absolute_difference_as_percent_of_the_mean_size": 44.0, "mean_absolute_difference_in_changes_between_members_as_percent_of_their_mean_size": 18.6}, "B2GP-PLYP-D3(BJ) against ωB97M-V": {"on_each_member's_sign": {"agree": 4, "disagree": 0, "too_close_to_tell": 1}, "on_each_pair's_order": {"agree": 9, "disagree": 0, "too_close_to_tell": 1}, "mean_difference": 0.062, "mean_absolute_difference_as_percent_of_the_mean_size": 19.5, "mean_absolute_difference_in_changes_between_members_as_percent_of_their_mean_size": 7.0}, "CCSD(T) against ωB97M-V": {"on_each_member's_sign": {"agree": 4, "disagree": 0, "too_close_to_tell": 1}, "on_each_pair's_order": {"agree": 9, "disagree": 0, "too_close_to_tell": 1}, "mean_difference": 0.048, "mean_absolute_difference_as_percent_of_the_mean_size": 15.1, "mean_absolute_difference_in_changes_between_members_as_percent_of_their_mean_size": 5.0}}}]}